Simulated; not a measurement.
{"formula": "Rb2KAs2Cl9", "space_group": "P321", "property": "Bader charges", "method": {"name": "r²SCAN+rVV10, with Bader's analysis of the density", "program": "our DFT code", "known_error": "In our tests on over 100 crystals, our DFT code's and VASP's mean charges of an element differed by 0.01 e in the median, and by about 0.3 e at most, in perchlorates, where our DFT code's match a calculation with all the electrons."}, "notes": ["Sites are numbered by element in the order of the structure's list, and are given only where an element's atoms differ by 0.05 e or more.", "A Bader charge is not an oxidation state: in a salt it's usually smaller, and in an alloy it also counts how the atoms share the space.", "Our own script averages the atoms' charges, and gives any maximum of the density on a bond between two like atoms of a non-metal or metalloid to those atoms.", "The remaining notes are on the crystal's structure and ground state.", "The gap of a halide in r²SCAN+rVV10 is typically 25 to 35% too narrow, by our tests."], "values": {"mean_charges_e": {"Rb": 0.88, "K": 0.9, "As": 1.36, "Cl": -0.6}, "charges_of_unlike_sites_e": {"Cl1": -0.66, "Cl2": -0.57}, "mean_basin_volumes_Å3": {"Rb": 27.6, "K": 23.5, "As": 13.7, "Cl": 30.8}}, "structure": {"cell": {"a": 7.115, "c": 8.755}, "sites": [["Rb", "2d", "1/3", "2/3", 0.323], ["K", "1a", 0, 0, 0], ["As", "2d", "1/3", "2/3", 0.8094], ["Cl", "3e", 0.4675, 0, 0], ["Cl", "6g", 0.1619, 0.8147, 0.6657]], "relaxed_in": "r²SCAN+rVV10", "starting_structure": "a calculated one, made by putting other elements into a structure from the Materials Project or the Crystallography Open Database and relaxing it with the learned potential PET-OMat"}, "ground_state": {"method": "r²SCAN+rVV10", "program": "our DFT code", "energy_above_hull_meV_per_atom": 1, "magnetic_order": "none"}, "run_times": {"this_property": ["Our DFT code, r²SCAN+rVV10 single point with Bader charges (14 atoms, 135 k-points): 41 s on 4 vCPUs (Intel Xeon)."]}}